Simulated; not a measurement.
{"material": "amorphous In₆₄Zn₃₆ oxide", "family": "amorphous oxide semiconductors", "design": {"base": "In", "second": "Zn", "second_percent": 36, "third": null, "third_percent": 0, "fourth": null, "fourth_percent": 0}, "nominal_atomic_percent": {"In": 27.59, "O": 56.9, "Zn": 15.52}, "method": "One cell of this glass, which learned potentials quenched from the melt and DFT then relaxed. One cell's values scatter about the glass's. Springs kept the hot anions from pairing. So fast a quench leaves more disorder than a real glass has, and the composition may really crystallise or unmix. VASP then calculated the cells in r²SCAN+rVV10 at one k-point, without spin. A cell counts as relaxed if no force is over 0.15 eV/Å. A learned potential proposes how the ions follow a strain or a field, and directions in which it slides are pinned. That can leave one cell's modulus a fifth too high. The moduli are Voigt's averages, an upper bound. Neighbours are counted within 1.32 times the cation's usual distance to its three nearest anions, and their means are over the cations. The mean bond length averages each kind of bond's median. The formation energy is from the elements' crystals and molecules, whose runs had their own cutoff and k-meshes, with no correction. The electrons' responses are plain r²SCAN's. ε∞ is from our DFT code, by perturbation theory on a 3×3×3 mesh, with the cells as VASP had relaxed them. The ions' part of κ is VASP's, with Born charges from a finite field at one k-point. The spectrum is VASP's, of independent electrons on a 3×3×3 mesh, with the empty bands raised by HSE06's shift. Tauc's line is fitted where α is 30,000 to 200,000 per cm, and no gap is given where it ends well below the cells' lowest transitions. The index is at 633 nm, from our DFT code's ε∞, with that spectrum's dispersion.", "check_against_measurements": {"summary": "Against measurements on dense films and bulk glasses of oxides and oxynitrides, this method's mean error, and its root-mean-square error in a change, were: density 1% low and 5% (45 cases); Young's modulus 18% low and 21% (29 cases); index 1% high and 3% (34 cases); dielectric constant κ 3% low and 37% (76 cases); Tauc gap 13% low and 23% (31 cases, and 1 with no value). Over amorphous materials of all sorts, they were 1% high and 2% for 50 bond lengths, and 1% high and 13% for 53 coordination numbers. No formation energy or thermal conductivity was compared. Those cases had ε∞ from VASP's finite field at one k-point, so the index and κ with our DFT code's ε∞ haven't been compared with measurements.", "properties": {"density": {"bar": "met", "least_change_taken_as_resolved": "12%"}, "Young's modulus": {"bar": "missed, with an error in a change of 21% (23% among films), against a bar of 11% and 64% for predicting no change", "least_change_taken_as_resolved": "26%"}, "refractive index": {"bar": "missed, with an error in a change of 4.1% among films, against a bar of 3.5% and 19% for predicting no change", "least_change_taken_as_resolved": "7%"}, "dielectric constant κ": {"bar": "missed, with an error in a change of 37% (45% among films), against a bar of 15% and 90% for predicting no change", "least_change_taken_as_resolved": "57%"}, "mean bond length": {"bar": "missed, with an error in a change of 2.7% among films, against a bar of 2% and 22% for predicting no change", "least_change_taken_as_resolved": "4%"}, "mean coordination number": {"bar": "missed, with an error in a change of 13% (15% among films), against a bar of 10% and 69% for predicting no change", "least_change_taken_as_resolved": "17%"}}}, "atoms_in_the_cell": {"In": 28, "O": 57, "Zn": 15}, "density_g_per_cm3": 6.519, "youngs_modulus_gpa": 101.431, "mean_coordination": 5.023, "mean_bond_length_angstrom": 2.102, "formation_energy_ev_per_atom": -1.708, "static_dielectric_constant": 18.968, "refractive_index": 2.223, "bulk_modulus_gpa": 112.249, "shear_modulus_gpa": 37.584, "electronic_dielectric_constant": 4.548, "hse06_gap_between_levels_at_gamma_ev": 1.867, "failures": [], "structure_from_the_learned_potential": {"cubic_cell_side_angstrom": 10.943, "positions_angstrom": {"In": [[10.116, 7.932, 1.495], [0.893, 7.29, 7.185], [6.104, 0.989, 5.272], [4.603, 4.37, 10.555], [9.11, 3.066, 5.622], [2.121, 1.498, 10.432], [0.948, 4.781, 10.741], [5.224, 10.232, 2.546], [7.542, 5.468, 0.309], [10.549, 10.208, 9.87], [9.342, 2.554, 0.113], [1.727, 1.624, 5.619], [7.48, 0.706, 8.348], [8.985, 5.434, 8.242], [6.806, 8.653, 6.079], [3.694, 9.452, 5.312], [4.184, 1.358, 7.936], [8.313, 10.605, 1.469], [0.177, 2.122, 2.753], [5.722, 1.342, 0.022], [3.352, 2.896, 2.314], [6.756, 2.951, 2.771], [2.218, 10.054, 1.8], [9.691, 10.674, 6.552], [10.876, 2.457, 8.212], [1.951, 7.845, 10.344], [6.02, 4.144, 7.681], [2.515, 4.603, 7.874]], "O": [[3.371, 6.247, 3.531], [5.512, 5.975, 0.717], [6.684, 4.219, 9.655], [2.051, 8.791, 6.327], [3.351, 10.263, 3.451], [0.277, 3.311, 6.322], [9.759, 1.081, 1.605], [1.98, 1.439, 1.597], [8.659, 6.465, 1.886], [10.901, 1.311, 9.99], [0.618, 0.595, 7.174], [7.656, 2.129, 4.476], [7.483, 10.63, 6.402], [9.057, 1.725, 7.277], [5.626, 0.076, 9.088], [0.7, 8.709, 8.743], [8.948, 9.208, 2.893], [6.045, 2.081, 7.177], [5.749, 9.925, 4.6], [4.397, 5.304, 8.579], [8.124, 3.746, 1.352], [4.16, 2.367, 9.841], [6.872, 7.773, 7.988], [0.694, 6.682, 0.759], [4.765, 7.828, 6.236], [10.117, 3.626, 3.903], [2.163, 3.187, 4.071], [3.137, 2.908, 6.813], [10.866, 3.715, 1.258], [9.882, 3.953, 9.429], [5.207, 3.024, 1.276], [3.62, 0.446, 6.102], [2.814, 0.126, 8.976], [7.702, 7.224, 4.809], [8.99, 10.035, 8.487], [1.636, 3.28, 9.29], [1.332, 9.896, 10.941], [6.237, 8.607, 1.738], [5.116, 4.901, 5.883], [7.867, 4.563, 6.629], [0.306, 0.696, 4.318], [1.532, 6.096, 9.061], [2.851, 4.395, 0.822], [4.054, 8.078, 9.672], [10.144, 8.934, 5.604], [0.054, 6.211, 3.744], [0.752, 8.786, 2.68], [7.788, 1.221, 10.389], [9.096, 9.188, 0.086], [3.047, 8.055, 1.274], [8.652, 6.605, 9.883], [4.898, 2.25, 3.905], [4.235, 10.806, 0.701], [10.107, 6.287, 6.762], [6.43, 4.978, 3.309], [2.051, 5.743, 6.173], [6.635, 0.75, 1.986]], "Zn": [[6.848, 5.471, 5.086], [4.879, 5.771, 2.567], [9.782, 4.945, 2.508], [0.818, 4.707, 4.848], [8.186, 8.383, 9.273], [1.792, 6.993, 2.632], [4.994, 7.243, 8.192], [4.202, 9.958, 9.865], [1.783, 10.071, 7.709], [3.765, 6.345, 5.407], [4.837, 7.805, 0.617], [7.515, 7.756, 2.921], [9.729, 7.102, 4.989], [10.652, 9.789, 3.936], [4.048, 3.45, 5.148]]}}, "structure_relaxed_by_dft": {"cubic_cell_side_angstrom": 10.917, "positions_angstrom": {"In": [[10.083, 7.902, 1.508], [0.853, 7.288, 7.138], [6.057, 0.969, 5.257], [4.597, 4.37, 10.524], [9.081, 3.051, 5.611], [2.116, 1.483, 10.412], [0.937, 4.77, 10.71], [5.197, 10.211, 2.529], [7.531, 5.462, 0.323], [10.513, 10.187, 9.857], [9.324, 2.545, 0.119], [1.729, 1.626, 5.614], [7.466, 0.705, 8.322], [8.923, 5.43, 8.237], [6.8, 8.624, 6.079], [3.699, 9.427, 5.297], [4.186, 1.36, 7.918], [8.282, 10.577, 1.488], [0.186, 2.119, 2.76], [5.711, 1.343, 0.023], [3.347, 2.892, 2.304], [6.74, 2.936, 2.767], [2.202, 10.038, 1.796], [9.683, 10.645, 6.535], [10.852, 2.457, 8.202], [1.936, 7.825, 10.307], [5.998, 4.134, 7.65], [2.488, 4.595, 7.845]], "O": [[3.359, 6.233, 3.523], [5.504, 5.972, 0.704], [6.702, 4.25, 9.61], [2.068, 8.767, 6.319], [3.333, 10.247, 3.448], [0.285, 3.302, 6.31], [9.74, 1.07, 1.617], [1.971, 1.429, 1.602], [8.623, 6.452, 1.9], [10.869, 1.311, 9.976], [0.635, 0.593, 7.168], [7.623, 2.106, 4.475], [7.468, 10.596, 6.378], [9.044, 1.718, 7.266], [5.621, 0.061, 9.059], [0.675, 8.684, 8.718], [8.928, 9.189, 2.914], [6.044, 2.077, 7.162], [5.749, 9.868, 4.562], [4.375, 5.279, 8.555], [8.109, 3.735, 1.352], [4.167, 2.374, 9.808], [6.884, 7.7, 7.973], [0.691, 6.669, 0.754], [4.768, 7.813, 6.232], [10.075, 3.614, 3.894], [2.138, 3.17, 4.054], [3.131, 2.896, 6.793], [10.846, 3.701, 1.261], [9.864, 3.955, 9.416], [5.2, 3.033, 1.261], [3.696, 0.457, 6.061], [2.82, 0.136, 8.951], [7.678, 7.208, 4.8], [8.966, 10.011, 8.465], [1.642, 3.265, 9.272], [1.34, 9.888, 10.899], [6.251, 8.622, 1.693], [5.091, 4.902, 5.867], [7.841, 4.547, 6.605], [0.286, 0.693, 4.337], [1.515, 6.082, 9.032], [2.841, 4.39, 0.819], [4.031, 8.051, 9.629], [10.158, 8.888, 5.62], [0.051, 6.202, 3.717], [0.752, 8.767, 2.67], [7.771, 1.22, 10.365], [9.073, 9.17, 0.104], [3.046, 8.05, 1.262], [8.674, 6.595, 9.897], [4.868, 2.245, 3.877], [4.21, 10.804, 0.695], [10.06, 6.251, 6.74], [6.409, 4.959, 3.291], [2.029, 5.74, 6.151], [6.61, 0.759, 1.992]], "Zn": [[6.831, 5.456, 5.067], [4.861, 5.755, 2.548], [9.743, 4.925, 2.498], [0.808, 4.697, 4.834], [8.178, 8.36, 9.27], [1.789, 6.969, 2.614], [4.985, 7.199, 8.168], [4.199, 9.924, 9.843], [1.786, 10.033, 7.714], [3.744, 6.343, 5.401], [4.834, 7.794, 0.595], [7.474, 7.749, 2.924], [9.691, 7.071, 4.961], [10.623, 9.76, 3.934], [4.041, 3.451, 5.129]]}}, "run_times": ["r²SCAN response to a field in our DFT code, 4 runs (100 to 102 atoms): 30 to 31 s each on one H100."]}